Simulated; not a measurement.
{"material": "amorphous Sb₄₀Se₃₃Te₂₇", "family": "selector and phase-change alloys", "design": {"base": "Te", "second": "Sb", "second_percent": 40, "third": "Se", "third_percent": 33, "fourth": null, "fourth_percent": 0}, "nominal_atomic_percent": {"Sb": 40.0, "Se": 33.0, "Te": 27.0}, "method": "One cell of this glass, which learned potentials quenched from the melt and DFT then relaxed. One cell's values scatter about the glass's. The melts were cooled under a load, which was chosen to bring six trial glasses near their measured densities. So fast a quench leaves more disorder than a real glass has, and the composition may really crystallise or unmix. VASP then calculated the cells in r²SCAN+rVV10 at one k-point, without spin. A cell counts as relaxed if no force is over 0.15 eV/Å. A learned potential proposes how the ions follow a strain or a field, and directions in which it slides are pinned. That can leave one cell's modulus a fifth too high. The moduli are Voigt's averages, an upper bound. Neighbours are counted within 0.4 Å of the sum of their covalent radii but not across four-membered rings, and their means are over the atoms. The mean bond length averages each kind of bond's median. The formation energy is from the elements' crystals and molecules, whose runs had their own cutoff and k-meshes, with no correction. The electrons' responses are plain r²SCAN's. The spectrum is of independent electrons on a finer mesh, with the empty bands raised by HSE06's shift. Tauc's line is fitted where α is 100,000 to 400,000 per cm. The index is at 1550 nm, from that spectrum alone. The index leaves out the defects' absorption, below the Tauc gap or under 0.25 eV in r²SCAN. A nearly gapless cell's index can be a fifth from the others'.", "check_against_measurements": {"summary": "Against measurements on chalcogenide films and glasses, this method's mean error, and its root-mean-square error in a change, were: density 3% low and 4% (32 cases, and 1 with no value); Young's modulus 14% low and 20% (32 cases); index 7% high and 11% (18 cases); dielectric constant κ 4% high and 24% (8 cases, and 2 with no value); Tauc gap 22% low and 29% (27 cases). Over amorphous materials of all sorts, they were 1% high and 2% for 50 bond lengths, and 1% high and 13% for 53 coordination numbers. Between like materials the Tauc gap did no better than predicting no change. There were too few cases to judge dielectric constant κ. No formation energy or thermal conductivity was compared.", "properties": {"density": {"bar": "met", "least_change_taken_as_resolved": "10%"}, "Young's modulus": {"bar": "missed, with an error in a change of 20%, against a bar of 13% and 44% for predicting no change", "least_change_taken_as_resolved": "22%"}, "refractive index": {"bar": "missed, with an error in a change of 11%, against a bar of 3.5% and 22% for predicting no change", "least_change_taken_as_resolved": "13%"}, "mean bond length": {"bar": "missed, with an error in a change of 2.7% among films, against a bar of 2% and 22% for predicting no change", "least_change_taken_as_resolved": "4%"}, "mean coordination number": {"bar": "missed, with an error in a change of 13% (15% among films), against a bar of 10% and 69% for predicting no change", "least_change_taken_as_resolved": "17%"}}, "failed": {"Tauc gap, between like materials": "an error in a change of 29%, against a bar of 9% and 24% for predicting no change"}}, "atoms_in_the_cell": {"Sb": 40, "Se": 33, "Te": 27}, "density_g_per_cm3": 5.503, "youngs_modulus_gpa": 21.007, "mean_coordination": 2.7, "mean_bond_length_angstrom": 2.773, "formation_energy_ev_per_atom": -0.109, "static_dielectric_constant": 49.307, "refractive_index": 4.037, "tauc_gap_ev": 0.9, "bulk_modulus_gpa": 16.004, "shear_modulus_gpa": 8.198, "electronic_dielectric_constant": 14.274, "hse06_gap_between_levels_at_gamma_ev": 1.137, "failures": [], "structure_from_the_learned_potential": {"cubic_cell_side_angstrom": 14.629, "positions_angstrom": {"Sb": [[5.76, 11.11, 4.352], [14.453, 3.316, 13.028], [1.849, 12.214, 4.53], [0.522, 7.164, 5.22], [12.59, 5.879, 2.776], [6.202, 7.395, 3.133], [12.116, 5.163, 11.726], [10.935, 1.774, 13.176], [6.861, 8.559, 7.256], [0.069, 1.172, 5.119], [11.987, 13.618, 7.699], [3.606, 0.978, 9.536], [8.286, 14.19, 6.334], [13.899, 10.396, 6.539], [9.468, 9.321, 4.368], [14.57, 8.328, 13.177], [6.957, 2.362, 3.271], [3.51, 8.371, 11.068], [11.985, 14.328, 2.071], [7.27, 3.333, 14.249], [4.341, 13.378, 1.46], [0.512, 11.671, 11.683], [12.15, 5.039, 6.627], [4.24, 0.415, 5.735], [4.0, 10.102, 8.775], [8.877, 10.812, 10.204], [4.392, 12.438, 12.114], [5.986, 3.441, 7.969], [6.582, 7.193, 13.931], [2.326, 6.041, 0.48], [2.743, 3.225, 3.319], [3.172, 1.49, 13.349], [8.128, 14.009, 0.768], [7.245, 6.208, 10.502], [11.131, 12.2, 13.325], [10.962, 2.006, 4.576], [10.007, 6.41, 0.02], [9.899, 2.529, 8.582], [11.96, 10.334, 10.006], [0.802, 4.537, 9.083]], "Se": [[13.785, 10.723, 13.858], [7.741, 9.418, 2.408], [7.833, 5.127, 1.409], [10.686, 4.703, 4.25], [1.061, 3.627, 0.688], [2.683, 10.117, 12.819], [12.345, 2.071, 6.937], [5.389, 2.242, 1.118], [4.142, 12.206, 6.168], [3.902, 3.58, 9.555], [11.0, 7.816, 2.22], [1.711, 9.468, 5.69], [0.068, 12.833, 6.783], [13.288, 1.959, 2.983], [5.831, 0.669, 8.013], [0.329, 7.607, 1.072], [7.929, 10.942, 6.063], [7.631, 3.306, 10.001], [12.589, 7.65, 5.801], [2.194, 0.954, 7.233], [11.262, 11.03, 7.563], [2.191, 0.177, 3.614], [12.554, 12.751, 10.703], [8.472, 2.205, 6.059], [6.058, 8.612, 11.702], [0.919, 3.649, 5.14], [9.921, 5.125, 7.925], [4.861, 8.709, 5.001], [3.364, 11.2, 2.47], [9.583, 4.808, 12.286], [5.554, 6.369, 8.53], [11.881, 4.68, 0.56], [4.827, 3.142, 4.95]], "Te": [[6.769, 14.149, 3.575], [9.136, 14.265, 12.572], [14.215, 12.397, 2.472], [12.987, 10.318, 3.762], [10.788, 13.467, 5.049], [13.112, 6.223, 9.226], [9.377, 14.138, 9.009], [10.022, 12.014, 1.464], [8.364, 6.939, 5.472], [6.171, 11.851, 14.567], [4.618, 8.427, 0.831], [1.372, 5.356, 11.776], [12.152, 2.07, 10.582], [9.161, 8.184, 9.139], [8.966, 10.242, 12.919], [9.681, 1.798, 1.662], [6.183, 11.774, 9.69], [13.082, 0.084, 14.079], [2.247, 13.545, 14.105], [5.313, 4.927, 12.775], [2.69, 12.484, 9.575], [5.485, 0.619, 11.957], [1.978, 6.67, 7.639], [11.834, 7.854, 12.633], [1.114, 1.238, 11.373], [0.099, 9.512, 9.876], [3.158, 5.996, 3.174]]}}, "structure_relaxed_by_dft": {"cubic_cell_side_angstrom": 14.881, "positions_angstrom": {"Sb": [[5.634, 11.233, 4.38], [14.747, 3.445, 13.16], [1.86, 12.441, 4.658], [0.634, 7.285, 5.367], [12.816, 5.95, 2.754], [6.316, 7.593, 3.158], [12.338, 5.433, 12.015], [11.156, 1.747, 13.333], [6.938, 8.658, 7.406], [0.107, 1.189, 5.166], [12.175, 13.859, 7.856], [3.671, 1.072, 9.684], [8.444, 14.464, 6.525], [14.168, 10.563, 6.619], [9.418, 9.761, 4.522], [0.051, 8.496, 13.472], [7.135, 2.249, 3.32], [3.686, 8.546, 11.243], [12.191, 14.586, 2.137], [7.622, 3.316, 14.595], [4.441, 13.586, 1.451], [0.496, 11.862, 11.918], [12.342, 5.144, 6.668], [4.199, 0.5, 5.892], [4.138, 10.355, 8.953], [9.026, 11.011, 10.419], [4.488, 12.653, 12.274], [6.078, 3.539, 8.111], [6.722, 7.267, 14.174], [2.379, 6.071, 0.41], [2.819, 3.164, 3.312], [3.237, 1.4, 13.622], [8.273, 14.109, 0.852], [7.382, 6.205, 10.726], [11.313, 12.338, 13.643], [11.196, 2.059, 4.677], [10.189, 6.574, 0.116], [10.082, 2.711, 8.65], [12.22, 10.491, 10.17], [0.403, 4.763, 9.293]], "Se": [[14.252, 10.905, 14.187], [7.781, 9.687, 2.472], [7.98, 5.29, 1.362], [10.957, 4.776, 4.34], [1.07, 3.69, 0.586], [2.804, 10.306, 12.944], [12.568, 2.153, 6.952], [5.625, 2.329, 1.102], [4.105, 12.33, 6.231], [4.012, 3.673, 9.682], [11.127, 7.839, 2.365], [1.734, 9.607, 5.859], [0.131, 12.979, 6.901], [13.491, 1.946, 3.038], [5.872, 0.749, 8.153], [0.382, 7.623, 1.071], [7.847, 11.106, 6.221], [7.814, 3.378, 10.1], [12.932, 7.721, 5.725], [2.162, 1.018, 7.396], [11.52, 11.278, 7.74], [2.197, 0.152, 3.73], [12.807, 12.865, 10.967], [8.659, 2.213, 6.195], [6.211, 8.695, 11.907], [0.939, 3.663, 5.036], [10.017, 5.233, 7.823], [4.839, 8.775, 4.992], [3.413, 11.444, 2.501], [9.844, 4.989, 12.485], [5.724, 6.418, 8.703], [11.955, 4.731, 0.584], [4.796, 3.061, 5.048]], "Te": [[6.821, 14.282, 3.607], [9.399, 14.377, 12.864], [14.363, 12.725, 2.616], [13.231, 10.534, 3.845], [10.93, 13.7, 5.256], [13.051, 6.516, 9.449], [9.602, 14.447, 9.117], [10.212, 12.133, 1.505], [8.562, 7.244, 5.541], [6.297, 12.064, 14.825], [4.733, 8.5, 0.8], [1.399, 5.484, 11.868], [12.365, 2.146, 10.815], [9.193, 8.456, 9.246], [9.084, 10.445, 13.142], [9.617, 1.916, 1.718], [6.387, 11.961, 9.821], [13.264, 0.069, 14.367], [2.391, 13.619, 14.231], [5.555, 5.004, 12.93], [2.826, 12.742, 9.762], [5.514, 0.631, 12.144], [1.853, 6.735, 7.895], [12.137, 8.091, 13.02], [1.151, 1.313, 11.646], [0.099, 9.665, 10.122], [3.329, 5.918, 3.055]]}}, "run_times": ["melt and quench on a learned NEP in LAMMPS, and an anneal on PET-MAD-S 1.6, 6 runs (100 atoms): 908 to 1,480 s each on 4 vCPUs (AMD EPYC).", "r²SCAN+rVV10 relaxation in VASP, 6 runs (100 atoms): 555 to 1,571 s each on 16 vCPUs (AMD EPYC, Intel Xeon).", "r²SCAN response to a field in VASP, 4 runs (100 atoms): 1,823 to 2,206 s each on 16 vCPUs (AMD EPYC, Intel Xeon).", "r²SCAN+rVV10 force constants in VASP, 4 runs (100 atoms): 585 to 752 s each on 16 vCPUs (Intel Xeon).", "r²SCAN+rVV10 elastic constants in VASP, 6 runs (100 atoms): 968 to 1,129 s each on 16 vCPUs (AMD EPYC, Intel Xeon).", "HSE06 levels in VASP, 4 runs (100 atoms): 148 to 245 s each on 16 vCPUs (AMD EPYC, Intel Xeon).", "r²SCAN optical spectrum in VASP, 4 runs (100 atoms): 597 to 732 s each on 16 vCPUs (AMD EPYC, Intel Xeon)."]}